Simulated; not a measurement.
{"formula": "ZrRuZn4", "space_group": "F-43m", "property": "electric field gradients and quadrupole couplings", "method": {"name": "r²SCAN", "program": "dft", "known_error": "In our tests on 74 crystals, 83 quadrupole couplings of various elements lay typically 10% from the measured ones, and within 25% four times in five, though small ones can be far off."}, "notes": ["The gradients are for atoms at rest. Vzz is the tensor's principal value of largest size. A coupling is the size of eQVzz/h, for the isotope's tabulated quadrupole moment Q (Stone, IAEA, INDC(NDS)-0833, 2021).", "The remaining notes are on the crystal's structure and ground state.", "In an intermetallic compound, boride, carbide or silicide of a transition metal, the gap in r²SCAN can be too wide as well as too narrow."], "structure": {"cell": {"a": 7.018}, "sites": [["Zr", "4a", 0, 0, 0], ["Ru", "4c", 0.25, 0.25, 0.25], ["Zn", "16e", 0.6243, 0.6243, 0.6243]], "relaxed_in": "r²SCAN", "starting_structure": "a calculated one from the Alexandria database"}, "values": {"sites": {"Zr": {"Vzz_1e21_V_per_m2": 0.0}, "Ru": {"Vzz_1e21_V_per_m2": 0.0}, "Zn": {"Vzz_1e21_V_per_m2": -1.17, "asymmetry": 0.0, "Vzz_axis": "along ⟨111⟩", "isotope": "67Zn", "quadrupole_coupling_size_MHz": 3.44, "highest_NQR_line_MHz": 1.03}}}, "ground_state": {"method": "r²SCAN", "program": "dft", "energy_above_hull_meV_per_atom": 0, "magnetic_order": "none"}, "notes_on_the_results": {"notes": ["Among the atoms of Zn, Vzz lies along 4 different directions."]}, "run_times": {"this_property": ["r²SCAN single point with electric field gradients (6 atoms, 432 k-points): 6 s on 4 vCPUs (AMD EPYC)."]}}